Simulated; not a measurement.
{"subject": "a clean grain boundary", "material": "Rh (fcc)", "boundary": "Σ89 (850)[001] symmetric tilt boundary", "method": "Plane-wave PAW DFT in our DFT code, at 0 K, without vibrations or spin–orbit coupling. The cell is a periodic bicrystal of 146 atoms, with two equivalent boundaries about 15 Å apart. r²SCAN relaxed its atoms (to 0.01 eV/Å, from a shaken start in place of the program's test for saddles) and its third vector, with the other two held at r²SCAN's bulk lattice. The boundary's energy is the bicrystal's excess over the perfect crystal, on the same k-points in the plane. The work of separation is the energy to part one boundary into two faces in the same repeat, so it has no plastic work and no larger reconstruction. The faces are as the cut leaves them, and may keep part of the boundary. r²SCAN relaxed the faces on a coarser mesh, and their energy is on the bicrystal's. The values in PBEsol and RPBE are single points on r²SCAN's structures, scaled evenly to each method's own bulk volume. The bicrystal's mesh has 48 k-points, a Gaussian smearing of 0.15 eV is extrapolated to none, and the smooth cutoff's middle is 450 eV in r²SCAN, 450 eV in PBEsol and 450 eV in RPBE. The search for lower electronic states was on for these energies.", "search": "Potentials only proposed the structures. 2,791 trials, many with annealing, varied the grains' slide and the boundary's number of atoms, in one coincidence cell alone. Most ran on the learned potential NEP89, and the learned potential PET-MAD ranked the best. The first two searches, which were independent, ended on the same energy. r²SCAN relaxed 5 candidates, and this is the lowest that ended soundly, or the simplest within 0.003 J/m² plus 0.7% of it. The cut is the weakest that the potential found among 108 flat and wavy ones, with the two weakest compared in r²SCAN.", "lab_check": "This sort missed its lab check, of clean boundaries in metals. The median of three of our higher-energy boundaries stood for a polycrystal. The energies were measured hot, and ours are at 0 K. Works of separation are unchecked.", "our_tests": "These are of samples from all our crystals. Of 62 boundaries searched again, about three times as long and from other seeds, 4 fell by 3 to 5% in energy and no other by over 1%. In 30, grains 1.7 times as thick changed the energy by 1.3% on average (at most 6.5%), and the excess volume by 0.03 Å (10% of its mean). Relaxing 13 again, with no symmetry and the program's own tolerances and test for saddles, left 12 within 0.5%, while one grain of the other transformed. On six, VASP's r²SCAN was within 3% of our DFT code's in the work of separation, and in the energy within 4%, or 0.003 J/m² for a twin of 0.02.", "geometry": {"relation": "The upper grain is the lower one turned by 180° about the boundary's normal.", "disorientation_deg": 26.0, "lower_grain's_directions": {"x": "[001]", "y": "[5-80]"}, "r²SCAN_lattice_constants_A": [3.801, 3.801, 3.801], "in_series": ["symmetric tilt about [001], at 64.0° (the tilt angle, which is 0° on (100))"]}, "boundary_energy_J_m2": {"r²SCAN": 1.616, "PBEsol": 1.766, "RPBE": 1.443}, "work_of_separation_J_m2": {"r²SCAN": 3.91, "PBEsol": 4.28, "RPBE": 3.08}, "agreement": "The methods agree on the sign of the boundary's energy, and span 20% of r²SCAN's value. The methods agree on the sign of the work of separation, and span 31% of r²SCAN's value.", "r²SCAN_plain_faces": {"about": "r²SCAN relaxed the perfect crystal's slab, 14 Å thick or more and in its smallest repeat, at the flat cut on this plane that the potential found weakest. Where the grains' planes differ, it's the mean of their two slabs. The work to those faces is the work of that cleaving less the boundary's energy.", "work_of_cleaving_the_perfect_crystal_J_m2": 5.51, "work_of_separation_to_those_faces_J_m2": 3.9}, "r²SCAN_form": {"about": "A bond joins atoms within 3.24 Å. An atom is disturbed if its nearest shells, of twelve or more atoms, lie, as a root mean square, over a tenth of the shortest bond from their places in either grain. A hole's radius is the distance from its middle to the nearest nucleus. Counts are for one boundary.", "excess_volume_A3_per_A2": 0.34, "repeat_in_coincidence_cells": 1, "repeat's_area_A2": 68.1, "the_boundary's_plane_is": "no mirror or glide plane", "disturbed_atoms_per_nm2": 29.4, "net_bonds_missing_per_nm2": 13.2, "bonds_cut_in_separation_per_nm2": 48.4, "shortest_distances_A": {"bicrystal": {"Rh–Rh": 2.37}, "bulk": {"Rh–Rh": 2.69}}, "roomiest_hole's_radius_A": {"bicrystal": 2.16, "bulk": 1.9}}, "r²SCAN_sites": {"about": "The 12 most disturbed of the boundary's unlike sites, and then the bulk's.", "columns": ["element", "height_over_the_boundary_A", "in_each_repeat", "bonds", "shortest_bond_A", "mean_bond_A", "voronoi_volume_A3", "bader_charge_e"], "rows": [["Rh", 0.33, 1, 10, 2.41, 2.63, 13.6, -0.03], ["Rh", -0.8, 1, 10, 2.41, 2.64, 14.0, -0.03], ["Rh", -0.78, 1, 10, 2.37, 2.6, 13.5, -0.02], ["Rh", 0.41, 1, 13, 2.74, 2.89, 16.8, 0.02], ["Rh", 0.39, 1, 13, 2.74, 2.85, 16.2, 0.01], ["Rh", 1.58, 1, 10, 2.37, 2.61, 13.8, -0.01], ["Rh", 1.59, 1, 10, 2.41, 2.63, 14.3, -0.01], ["Rh", -0.86, 1, 13, 2.68, 2.86, 16.2, 0.01], ["Rh", -2.04, 1, 10, 2.41, 2.63, 14.2, 0.0], ["Rh", 0.42, 1, 11, 2.62, 2.67, 14.2, -0.01], ["Rh", 0.44, 1, 11, 2.63, 2.68, 14.5, -0.01], ["Rh", -0.94, 1, 11, 2.58, 2.68, 14.3, -0.01], ["Rh", "bulk", null, 12, 2.69, 2.69, 13.7, 0.0]]}, "r²SCAN_other_forms": [{"repeat_in_coincidence_cells": 1, "boundary_energy_J_m2": 1.681, "excess_volume_A3_per_A2": 0.35}, {"repeat_in_coincidence_cells": 1, "boundary_energy_J_m2": 1.744, "excess_volume_A3_per_A2": 0.34}], "r²SCAN_structure": {"about": "The relaxed bicrystal, in Cartesian Å. One boundary lies at z = 15.04, and the other at about 0.", "cell": [[3.801, 0.0, 0.0], [-1.9, 17.927, 0.0], [0.0, 0.0, 30.082]], "atoms": ["Rh -0.95 10.72 0.33", "Rh -0.95 13.46 0.39", "Rh 2.85 2.33 0.41", "Rh 0.95 17.47 0.42", "Rh 0.95 6.43 0.44", "Rh 0.95 9.01 0.95", "Rh -0.95 15.92 1.58", "Rh 2.85 4.81 1.59", "Rh 0.95 11.73 1.72", "Rh 0.95 0.69 1.82", "Rh 2.85 7.44 2.01", "Rh 0.95 14.29 2.30", "Rh 0.95 3.21 2.37", "Rh -0.95 10.04 2.73", "Rh 0.95 16.93 3.01", "Rh 0.95 5.83 3.08", "Rh -0.95 12.69 3.30", "Rh 2.85 1.62 3.45", "Rh 0.95 8.46 3.67", "Rh -0.95 15.27 4.03", "Rh 2.85 4.20 4.10", "Rh 0.95 11.07 4.33", "Rh 0.95 0.00 4.52", "Rh 2.85 6.84 4.65", "Rh 0.95 13.68 4.96", "Rh 0.95 2.61 5.07", "Rh -0.95 9.46 5.32", "Rh 0.95 16.30 5.59", "Rh 0.95 5.23 5.69", "Rh -0.95 12.07 5.94", "Rh 2.85 1.01 6.11", "Rh 0.95 7.86 6.29", "Rh -0.95 14.69 6.60", "Rh 2.85 3.62 6.69", "Rh 0.95 10.46 6.95", "Rh -0.95 17.31 7.16", "Rh 2.85 6.25 7.29", "Rh 0.95 13.08 7.57", "Rh 0.95 2.02 7.69", "Rh 2.85 8.87 7.91", "Rh 0.95 15.69 8.21", "Rh 0.95 4.64 8.30", "Rh -0.95 11.48 8.58", "Rh 2.85 0.40 8.73", "Rh 0.95 7.27 8.89", "Rh -0.95 14.09 9.20", "Rh 2.85 3.03 9.27", "Rh 0.95 9.87 9.56", "Rh -0.95 16.70 9.79", "Rh 2.85 5.65 9.92", "Rh 0.95 12.48 10.20", "Rh 0.95 1.41 10.29", "Rh 2.85 8.29 10.50", "Rh 0.95 15.09 10.84", "Rh 0.95 4.04 10.89", "Rh -0.95 10.86 11.23", "Rh 0.95 17.71 11.38", "Rh 0.95 6.66 11.48", "Rh -0.95 13.50 11.81", "Rh 2.85 2.46 11.83", "Rh 0.95 9.25 12.24", "Rh -0.95 16.10 12.48", "Rh 2.85 5.03 12.54", "Rh 0.95 11.80 12.83", "Rh 0.95 0.82 12.87", "Rh 2.85 7.65 13.00", "Rh 0.95 14.53 13.56", "Rh 0.95 3.47 13.56", "Rh 0.95 17.10 14.10", "Rh 0.95 6.00 14.10", "Rh -0.95 10.05 14.18", "Rh -0.95 12.82 14.24", "Rh 2.85 1.83 14.26", "Rh 2.85 7.21 15.37", "Rh 2.85 4.47 15.43", "Rh -0.95 15.59 15.45", "Rh 0.95 0.46 15.47", "Rh 0.95 11.50 15.49", "Rh 0.95 8.92 15.99", "Rh 2.85 2.01 16.62", "Rh -0.95 13.12 16.63", "Rh 0.95 6.20 16.76", "Rh 0.95 17.24 16.86", "Rh -0.95 10.48 17.05", "Rh 0.95 3.64 17.34", "Rh 0.95 14.72 17.41", "Rh 2.85 7.88 17.77", "Rh 0.95 1.00 18.05", "Rh 0.95 12.10 18.12", "Rh 2.85 5.23 18.34", "Rh -0.95 16.30 18.49", "Rh 0.95 9.47 18.71", "Rh 2.85 2.65 19.07", "Rh -0.95 13.73 19.14", "Rh 0.95 6.86 19.37", "Rh 0.95 17.92 19.56", "Rh -0.95 11.09 19.69", "Rh 0.95 4.25 20.00", "Rh 0.95 15.32 20.11", "Rh 2.85 8.47 20.36", "Rh 0.95 1.62 20.63", "Rh 0.95 12.70 20.73", "Rh 2.85 5.85 20.98", "Rh -0.95 16.92 21.15", "Rh 0.95 10.07 21.33", "Rh 2.85 3.24 21.64", "Rh -0.95 14.31 21.73", "Rh 0.95 7.46 21.99", "Rh 2.85 0.62 22.20", "Rh -0.95 11.68 22.33", "Rh 0.95 4.84 22.61", "Rh 0.95 15.91 22.73", "Rh -0.95 9.06 22.95", "Rh 0.95 2.24 23.25", "Rh 0.95 13.29 23.34", "Rh 2.85 6.45 23.62", "Rh -0.95 17.53 23.77", "Rh 0.95 10.66 23.93", "Rh 2.85 3.84 24.24", "Rh -0.95 14.90 24.31", "Rh 0.95 8.06 24.60", "Rh 2.85 1.23 24.84", "Rh -0.95 12.27 24.96", "Rh 0.95 5.45 25.24", "Rh 0.95 16.52 25.33", "Rh -0.95 9.64 25.54", "Rh 0.95 2.83 25.89", "Rh 0.95 13.89 25.93", "Rh 2.85 7.07 26.27", "Rh 0.95 0.22 26.42", "Rh 0.95 11.27 26.53", "Rh 2.85 4.43 26.85", "Rh -0.95 15.47 26.87", "Rh 0.95 8.68 27.28", "Rh 2.85 1.83 27.52", "Rh -0.95 12.89 27.58", "Rh 0.95 6.12 27.87", "Rh 0.95 17.11 27.91", "Rh -0.95 10.28 28.04", "Rh 0.95 3.40 28.60", "Rh 0.95 14.46 28.60", "Rh 0.95 0.83 29.14", "Rh 0.95 11.92 29.14", "Rh 2.85 7.87 29.22", "Rh 2.85 5.11 29.28", "Rh -0.95 16.09 29.30"]}, "notes_on_the_results": {"doubts": ["In r²SCAN the cleaved cell is spin-polarised."]}, "run_times": ["search for the boundary's low forms, on the learned potential NEP89 (in LAMMPS) and the learned potential PET-MAD, 2 runs: 582 to 1,287 s each on 16 vCPUs (Intel Xeon).", "r²SCAN relaxation of the bulk, in our DFT code (1 atoms): 15 s on 16 vCPUs (AMD EPYC).", "r²SCAN relaxation of one form of the boundary, with single points of it and of the perfect crystal, in our DFT code, 5 runs (144 to 150 atoms): 276 to 404 s each on 32 vCPUs (AMD EPYC).", "r²SCAN single points of the bicrystal and the perfect crystal, in our DFT code (146 atoms): 2,627 s on 32 vCPUs (AMD EPYC).", "search for the weakest cut, on the learned potential PET-MAD (146 atoms): 78 s on 16 vCPUs (AMD EPYC).", "r²SCAN relaxation and single point of the cleaved cell, in our DFT code (146 atoms): 17,624 s on 32 vCPUs (AMD EPYC).", "r²SCAN relaxation and single point of the cleaved cell, in our DFT code, 2 runs (70 to 146 atoms): 330 to 1,192 s each on one H100.", "PBEsol relaxation of the bulk, in our DFT code (1 atoms): 12 s on 16 vCPUs (AMD EPYC).", "PBEsol single points of the bicrystal and the perfect crystal, in our DFT code (146 atoms): 59 s on one H100.", "PBEsol single point of the cleaved cell, in our DFT code (146 atoms): 84 s on one H100.", "RPBE relaxation of the bulk, in our DFT code (1 atoms): 13 s on 16 vCPUs (AMD EPYC).", "RPBE single points of the bicrystal and the perfect crystal, in our DFT code (146 atoms): 54 s on one H100.", "RPBE single point of the cleaved cell, in our DFT code (146 atoms): 105 s on one H100.", "r²SCAN single points of the bicrystal and the perfect crystal, in our DFT code, 2 runs (144 to 146 atoms): 126 to 131 s each on one H100.", "search for the perfect crystal's weakest flat cut, on the learned potential PET-MAD (70 atoms): 29 s on 8 vCPUs (AMD EPYC)."]}